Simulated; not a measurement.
{"formula": "CaCuGe", "space_group": "P-6m2", "property": "electric field gradients and quadrupole couplings", "method": {"name": "r²SCAN", "program": "dft", "known_error": "In our tests on 74 crystals, 83 quadrupole couplings of various elements lay typically 10% from the measured ones, and within 25% four times in five, though small ones can be far off."}, "notes": ["The gradients are for atoms at rest. Vzz is the tensor's principal value of largest size. A coupling is the size of eQVzz/h, for the isotope's tabulated quadrupole moment Q (Stone, IAEA, INDC(NDS)-0833, 2021)."], "caution": "Some of these results are doubtful; see the notes after them.", "structure": {"cell": {"a": 4.254, "c": 3.808}, "sites": [["Ca", "1a", 0, 0, 0], ["Cu", "1d", "1/3", "2/3", 0.5], ["Ge", "1f", "2/3", "1/3", 0.5]], "relaxed_in": "r²SCAN", "starting_structure": "a calculated one from the Materials Project"}, "values": {"sites": {"Ca": {"Vzz_1e21_V_per_m2": -0.41, "asymmetry": 0.0, "isotope": "43Ca", "quadrupole_coupling_size_MHz": 0.405, "highest_NQR_line_MHz": 0.087}, "Cu": {"Vzz_1e21_V_per_m2": 9.08, "asymmetry": 0.0, "Vzz_axis": "along c", "isotope": "63Cu", "quadrupole_coupling_size_MHz": 48.3, "highest_NQR_line_MHz": 24.2}, "Ge": {"Vzz_1e21_V_per_m2": 12.4, "asymmetry": 0.0, "isotope": "73Ge", "quadrupole_coupling_size_MHz": 58.9, "highest_NQR_line_MHz": 9.82}}}, "ground_state": {"method": "r²SCAN", "program": "dft", "energy_above_hull_meV_per_atom": 21, "magnetic_order": "none"}, "notes_on_the_results": {"notes": ["By Löwdin's projections, Cu's d orbitals hold 9.73 electrons, and dxy + dx²−y² − (dxz + dyz)/2 − dz² is −0.05, with z along the axis of Vzz. These counts move charge from anions to cations, so they compare only between sites with like neighbours, and to about 0.03 electron. A positive imbalance makes Vzz more positive, but uneven p orbitals, which aren't counted, often outweigh it.", "At Ca and Ge, a coarser mesh of k-points may change the gradient by up to a quarter, or by 0.04 × 10²¹ V/m² where it is small.", "The remaining notes are on the crystal's structure and ground state.", "The crystal lies 21 meV per atom above another structure of this formula, one from the Materials Project in space group Pnma."]}, "run_times": {"this_property": ["r²SCAN single point with electric field gradients (3 atoms, 19,604 k-points): 16 s on 16 vCPUs (Intel Xeon).", "r²SCAN single point with electric field gradients (3 atoms, 7,942 k-points): 27 s on 4 vCPUs (Intel Xeon).", "r²SCAN single point (3 atoms, 4,608 k-points): 21 s on 4 vCPUs (Intel Xeon).", "Together these used 7.5 vCPU-minutes."]}}